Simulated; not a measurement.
{"formula": "NdRu2Ge2", "space_group": "I4/mmm", "property": "optical response and colour of a metal", "method": {"name": "r²SCAN", "program": "our DFT code", "known_error": "In our tests on 21 metals, its reflectance near 633 nm missed the measured one by 4 percentage points in the median, but by 19 to 28 in copper, TiN and AuAl₂, and in an earlier test by 38 in VN."}, "notes": ["The spectrum is that of independent particles, without local fields or spin–orbit coupling. The free electrons' damping isn't calculated, but taken as 0.1 eV. The transitions between bands are smeared by 0.1 eV, and their lifetimes, which would smooth peaks and dips, are left out.", "A reflectance is a flat surface's at normal incidence, and the colour is that of its mirror reflection in daylight. They and ε are means over polarisations. The film is free-standing and has that mean ε, and the sunlight is AM1.5G. The sphere is far smaller than the wavelength, and a value for a range is a mean over photon energy.", "The 4f electrons of Nd are held in the core, so every transition from or to them is missing.", "The lowest plasmon is taken as the first energy at which ε₁ rises through zero with an ε₂ under 2, or under 5 if that zero is sharp. The strongest peak of energy loss can lie far higher. Over 8 eV ε₁ often grazes zero, so the plasmon can be many eV wide, and another zero could have counted. Its energy hasn't been tested against measurement.", "The remaining notes are on the crystal's structure and ground state.", "Nd is calculated as trivalent, with its 4f electrons held in the core, so their moment and levels are left out. Its PAW file is pslibrary's, regenerated with an added f projector that was set by agreement with VASP."], "structure": {"cell": {"a": 4.275, "c": 10.003}, "sites": [["Nd", "2a", 0, 0, 0], ["Ru", "4d", 0, 0.5, 0.25], ["Ge", "4e", 0, 0, 0.366]], "relaxed_in": "r²SCAN", "starting_structure": "a calculated one from the Materials Project"}, "values": {"unscreened_plasma_energy_of_free_electrons_eV": 4.44, "least_unscreened_plasma_energy_over_polarisations_eV": 3.68, "polarisation_of_plasmon_and_onset": "along c", "lowest_plasmon_eV": 15.18, "interband_onset_eV": null, "reflectance_percent": {"450 nm": 40, "550 nm": 45, "633 nm": 49, "650 nm": 49}, "permittivity_at_633_nm": {"ε1": 4.5, "ε2": 17}, "interband_ε2": {"0.5 eV": 31, "0.75 eV": 30, "1 eV": 16, "1.25 eV": 12, "1.5 eV": 11, "2 eV": 16, "3 eV": 9.3, "5 eV": 9.1}, "colour_CIELAB": {"L*": 73, "a*": 2, "b*": 6, "C*": 7}, "sunlight_absorbed_by_an_opaque_piece_percent": 50, "daylight_through_a_10_nm_film_percent": 30, "width_of_hyperbolic_range_eV": 0.0, "absorption_of_a_small_sphere_in_water_um2_per_um3": {"400 to 700 nm": 17, "700 to 1350 nm": 7.8}, "mean_interband_ε2_from_800_to_2500_nm": 20}, "ground_state": {"method": "r²SCAN", "program": "our DFT code", "energy_above_hull_meV_per_atom": 0, "magnetic_order_without_4f_moments": "none"}, "notes_on_the_results": {"notes": ["The free electrons' plasma energy is 4.44 eV (3.7 across c and 5.7 along c). The plasmon is given for light polarised along c, where the crystal conducts best. That polarisation's ε₁ first rises through zero at 2.27 eV, but with an ε₂ of 6.2 that is too damped to count as a plasmon. The lowest zero that is sharp, or has little loss, is the plasmon at 15.18 eV.", "Up to 8 eV, the mean ε₂ of the transitions between bands has local peaks of 33 at 0.6 eV, 17 at 1.9 eV, 13 at 4.4 eV and 11 at 7.2 eV. For light polarised along c, the ε₂ of the transitions between bands is already over 1 at 0.3 eV, the lowest energy that is looked at, so no onset is given. A clear window, in which it stays under 1 just above the plasmon, is looked for only where the plasmon lies under 5 eV.", "At 633 nm, by axis, ε is 7.7 + 20i across c and −2.0 + 11i along c.", "Between 0.5 and 5 eV, a small sphere of it in water absorbs with its most prominent peak at 3.68 eV, where its cross-section for each volume is 29 μm² per μm³ and ε is 0.95 + 8.1i for the polarisation that absorbs most. By 5 eV that cross-section has risen further, to 46. The sphere's plasmon needs ε₁ near −3.5 and a small ε₂.", "From 1.16 eV to 2.26 eV, ε₁ is negative for one polarisation and positive for another, and that is the widest of several such stretches. But to count as hyperbolic it has to be larger in size than ε₂ in both, and no such range is 0.05 eV wide. Within that stretch it comes nearest at 1.42 eV, where ε is 6.8 + 12i across c and −6.0 + 10i along c."]}, "run_times": {"this_property": ["Our DFT code, r²SCAN single point with independent-particle optics (5 atoms, 600 k-points, 43 empty bands): 3.9 min on 4 vCPUs (AMD EPYC)."]}}